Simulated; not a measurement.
{"material": "amorphous Mg₀.₆Si₀.₄O₁.₂N₀.₁₃ on 4H-SiC", "family": "amorphous insulators on GaN and silicon carbide", "design": {"channel": "4H-SiC", "host": "Mg", "guest": "Si", "share": 0.4, "nitrogen": 0.1}, "what": "one periodic stack of amorphous Mg₀.₆Si₀.₄O₁.₂N₀.₁₃ and 4H-SiC(0001), with two interfaces", "formula": "Mg30C120H24N8O70Si140", "method": "Quenched from the melt with the learned potential PET-MAD, and partly relaxed in r²SCAN with the channel's inner planes held. The barriers use this stack's line-up, HSE06 edges for the channel, and dielectric-dependent PBE0 edges for the vibrating glass. The channel is two mirrored halves, whose backs are capped with hydrogen and face each other across a gap.", "check_against_measurements": {"summary": "Barriers for holes were compared with 18 photoemission values from three groups, mostly of simple oxides on GaN. A change of insulator within one group's values was 0.63 eV off, against 1.03 eV for predicting no change, but among the metal oxides alone it was hardly better than predicting no change. Barriers for electrons failed the same check (1.6 eV off, no better than no change), and oxynitrides, the interface's own dipole and the other properties are unchecked.", "properties": {"barrier for holes": {"bar": "missed, with an error in a change of 0.63 eV, where 0.5 was allowed and predicting no change gives 1.03", "least_change_taken_as_resolved": "0.65 eV"}}, "failed": {"barrier for electrons": "an error in a change of 1.63 eV, against a bar of 0.50 and 1.60 for predicting no change"}}, "known_limit": "Against 12 measured cases on GaN and SiC, ten of this method's conduction edges were within about 0.8 eV, as often high as low. MgO's was about 3 eV too low, and that of an oxide of Al and Ti 1.5 eV too high. So a change in the barrier for electrons between insulators was no better than predicting none.", "caveats": ["By our own rule, a cell is partly crystallised if its cations' strongest Bragg peak is over half a perfect crystal's. Glassy ones have 0.15 to 0.4 of it, and some lie between.", "The hybrid's gaps of these glasses can miss those of real films by about 2 eV either way. Silica's is 9.9 eV against a measured 8.9 (Afanas'ev and Stesmans, 2000), and MgO's barriers on GaN are 2.3 eV for holes and 0.1 for electrons, against a measured 1.2 and 2.8 (Supardan and colleagues, 2019)."], "why_null": "On GaN, this method put the conduction edge about 3 eV too low for MgO, and 1.5 eV too high for an oxide of Al and Ti, so it gives no barrier for electrons for insulators like those.", "quench_ps": 14.1, "partly_crystallised": false, "strongest_bragg_peak_of_the_cations": 0.143, "barriers_ev": {"electrons": null, "holes": 2.476}, "r2scan_gap_at_one_k_point_ev": 2.938, "largest_force_left_ev_angstrom": 0.091, "structure_from_learned_potential": {"lattice_angstrom": [[9.228, 5.328, 0.0], [-9.228, 5.328, 0.0], [0.0, 0.0, 46.044]], "sites_fractional": [["Si", 0.0029, 0.5064, 0.5937], ["Si", 0.1714, 0.8446, 0.5967], ["Si", 0.9982, 0.0035, 0.5974], ["Si", 0.1676, 0.3425, 0.5966], ["Si", 0.3332, 0.6714, 0.595], ["Si", 0.3374, 0.1732, 0.5968], ["Si", 0.5052, 0.5057, 0.5947], ["Si", 0.6675, 0.8372, 0.5972], ["Si", 0.5059, 0.0099, 0.5949], ["Si", 0.6696, 0.3412, 0.5931], ["Si", 0.8379, 0.6754, 0.5914], ["Si", 0.8321, 0.1727, 0.596], ["C", 0.1693, 0.6751, 0.5819], ["C", 0.3368, 0.0071, 0.5818], ["C", 0.1674, 0.1731, 0.5843], ["C", 0.3353, 0.5048, 0.5822], ["C", 0.501, 0.8374, 0.5828], ["C", 0.5011, 0.3374, 0.581], ["C", 0.6683, 0.6737, 0.5805], ["C", 0.8331, 0.0046, 0.5828], ["C", 0.6703, 0.1749, 0.5808], ["C", 0.8371, 0.5055, 0.5801], ["C", 0.0055, 0.8427, 0.5816], ["C", 0.0014, 0.3374, 0.5819], ["Si", 0.1674, 0.6687, 0.5406], ["Si", 0.3336, 0.0013, 0.5409], ["Si", 0.1664, 0.1679, 0.5416], ["Si", 0.3334, 0.5004, 0.5407], ["Si", 0.5001, 0.8335, 0.541], ["Si", 0.4997, 0.3333, 0.5403], ["Si", 0.6665, 0.6684, 0.5401], ["Si", 0.8333, 0.0004, 0.5413], ["Si", 0.6672, 0.168, 0.5401], ["Si", 0.834, 0.5004, 0.5396], ["Si", 0.0016, 0.8358, 0.5405], ["Si", 0.0003, 0.3332, 0.5406], ["C", 0.1667, 0.5, 0.5269], ["C", 0.3333, 0.8333, 0.5269], ["C", 0.1667, 1.0, 0.5269], ["C", 0.3333, 0.3333, 0.5269], ["C", 0.5, 0.6667, 0.5269], ["C", 0.5, 0.1667, 0.5269], ["C", 0.6667, 0.5, 0.5269], ["C", 0.8333, 0.8333, 0.5269], ["C", 0.6667, 1.0, 0.5269], ["C", 0.8333, 0.3333, 0.5269], ["C", 0.0, 0.6667, 0.5269], ["C", 0.0, 0.1667, 0.5269], ["Si", 0.1667, 0.5, 0.4858], ["Si", 0.3333, 0.8333, 0.4858], ["Si", 0.1667, 1.0, 0.4858], ["Si", 0.3333, 0.3333, 0.4858], ["Si", 0.5, 0.6667, 0.4858], ["Si", 0.5, 0.1667, 0.4858], ["Si", 0.6667, 0.5, 0.4858], ["Si", 0.8333, 0.8333, 0.4858], ["Si", 0.6667, 1.0, 0.4858], ["Si", 0.8333, 0.3333, 0.4858], ["Si", 0.0, 0.6667, 0.4858], ["Si", 0.0, 0.1667, 0.4858], ["C", 0.1667, 0.6667, 0.4721], ["C", 0.3333, 0.0, 0.4721], ["C", 0.1667, 0.1667, 0.4721], ["C", 0.3333, 0.5, 0.4721], ["C", 0.5, 0.8333, 0.4721], ["C", 0.5, 0.3333, 0.4721], ["C", 0.6667, 0.6667, 0.4721], ["C", 0.8333, 0.0, 0.4721], ["C", 0.6667, 0.1667, 0.4721], ["C", 0.8333, 0.5, 0.4721], ["C", 0.0, 0.8333, 0.4721], ["C", 0.0, 0.3333, 0.4721], ["Si", 0.1667, 0.6667, 0.4311], ["Si", 0.3333, 0.0, 0.4311], ["Si", 0.1667, 0.1667, 0.4311], ["Si", 0.3333, 0.5, 0.4311], ["Si", 0.5, 0.8333, 0.4311], ["Si", 0.5, 0.3333, 0.4311], ["Si", 0.6667, 0.6667, 0.4311], ["Si", 0.8333, 0.0, 0.4311], ["Si", 0.6667, 0.1667, 0.4311], ["Si", 0.8333, 0.5, 0.4311], ["Si", 0.0, 0.8333, 0.4311], ["Si", 0.0, 0.3333, 0.4311], ["C", 1.0, 0.5, 0.4176], ["C", 0.1667, 0.8333, 0.4176], ["C", 0.0, 0.0, 0.4176], ["C", 0.1667, 0.3333, 0.4176], ["C", 0.3333, 0.6667, 0.4176], ["C", 0.3333, 0.1667, 0.4176], ["C", 0.5, 0.5, 0.4176], ["C", 0.6667, 0.8333, 0.4176], ["C", 0.5, 1.0, 0.4176], ["C", 0.6667, 0.3333, 0.4176], ["C", 0.8333, 0.6667, 0.4176], ["C", 0.8333, 0.1667, 0.4176], ["Si", 1.0, 0.5, 0.3764], ["Si", 0.1667, 0.8333, 0.3764], ["Si", 0.0, 0.0, 0.3764], ["Si", 0.1667, 0.3333, 0.3764], ["Si", 0.3333, 0.6667, 0.3764], ["Si", 0.3333, 0.1667, 0.3764], ["Si", 0.5, 0.5, 0.3764], ["Si", 0.6667, 0.8333, 0.3764], ["Si", 0.5, 1.0, 0.3764], ["Si", 0.6667, 0.3333, 0.3764], ["Si", 0.8333, 0.6667, 0.3764], ["Si", 0.8333, 0.1667, 0.3764], ["C", 0.1667, 0.6667, 0.3627], ["C", 0.3333, 0.0, 0.3627], ["C", 0.1667, 0.1667, 0.3627], ["C", 0.3333, 0.5, 0.3627], ["C", 0.5, 0.8333, 0.3627], ["C", 0.5, 0.3333, 0.3627], ["C", 0.6667, 0.6667, 0.3627], ["C", 0.8333, 0.0, 0.3627], ["C", 0.6667, 0.1667, 0.3627], ["C", 0.8333, 0.5, 0.3627], ["C", 0.0, 0.8333, 0.3627], ["C", 0.0, 0.3333, 0.3627], ["H", 0.1667, 0.6667, 0.3395], ["H", 0.3333, 0.0, 0.3395], ["H", 0.1667, 0.1667, 0.3395], ["H", 0.3333, 0.5, 0.3395], ["H", 0.5, 0.8333, 0.3395], ["H", 0.5, 0.3333, 0.3395], ["H", 0.6667, 0.6667, 0.3395], ["H", 0.8333, 0.0, 0.3395], ["H", 0.6667, 0.1667, 0.3395], ["H", 0.8333, 0.5, 0.3395], ["H", 0.0, 0.8333, 0.3395], ["H", 0.0, 0.3333, 0.3395], ["Si", 0.0029, 0.5048, 0.9983], ["Si", 0.171, 0.8341, 0.9999], ["Si", 0.0031, 0.9969, 0.0006], ["Si", 0.1676, 0.336, 0.9984], ["Si", 0.3327, 0.6665, 0.0013], ["Si", 0.337, 0.1654, 0.0016], ["Si", 0.4992, 0.4984, 0.9979], ["Si", 0.6622, 0.8345, 0.0011], ["Si", 0.4982, 0.0012, 0.0026], ["Si", 0.6696, 0.3352, 0.9976], ["Si", 0.8353, 0.6723, 0.9995], ["Si", 0.834, 0.1684, 0.9977], ["C", 0.1674, 0.6658, 0.0139], ["C", 0.3331, 0.9995, 0.0154], ["C", 0.1667, 0.1675, 0.0131], ["C", 0.3342, 0.5003, 0.0129], ["C", 0.4979, 0.8329, 0.0154], ["C", 0.5044, 0.3359, 0.0132], ["C", 0.6653, 0.6674, 0.0124], ["C", 0.8346, 0.0006, 0.012], ["C", 0.669, 0.1692, 0.0129], ["C", 0.8345, 0.5031, 0.012], ["C", 0.0021, 0.833, 0.0142], ["C", 0.9998, 0.3347, 0.0121], ["Si", 0.1665, 0.6661, 0.0547], ["Si", 0.333, 0.9998, 0.0555], ["Si", 0.1664, 0.1669, 0.0545], ["Si", 0.3334, 0.4997, 0.0543], ["Si", 0.4993, 0.8328, 0.0556], ["Si", 0.5015, 0.3343, 0.0543], ["Si", 0.6661, 0.6663, 0.0542], ["Si", 0.8338, 0.0005, 0.0543], ["Si", 0.6675, 0.168, 0.0543], ["Si", 0.8333, 0.5004, 0.0539], ["Si", 0.0004, 0.8332, 0.0549], ["Si", 0.9999, 0.3337, 0.0538], ["C", 0.1667, 0.5, 0.0682], ["C", 0.3333, 0.8333, 0.0682], ["C", 0.1667, 1.0, 0.0682], ["C", 0.3333, 0.3333, 0.0682], ["C", 0.5, 0.6667, 0.0682], ["C", 0.5, 0.1667, 0.0682], ["C", 0.6667, 0.5, 0.0682], ["C", 0.8333, 0.8333, 0.0682], ["C", 0.6667, 1.0, 0.0682], ["C", 0.8333, 0.3333, 0.0682], ["C", 0.0, 0.6667, 0.0682], ["C", 0.0, 0.1667, 0.0682], ["Si", 0.1667, 0.5, 0.1094], ["Si", 0.3333, 0.8333, 0.1094], ["Si", 0.1667, 1.0, 0.1094], ["Si", 0.3333, 0.3333, 0.1094], ["Si", 0.5, 0.6667, 0.1094], ["Si", 0.5, 0.1667, 0.1094], ["Si", 0.6667, 0.5, 0.1094], ["Si", 0.8333, 0.8333, 0.1094], ["Si", 0.6667, 1.0, 0.1094], ["Si", 0.8333, 0.3333, 0.1094], ["Si", 0.0, 0.6667, 0.1094], ["Si", 0.0, 0.1667, 0.1094], ["C", 0.1667, 0.6667, 0.1231], ["C", 0.3333, 0.0, 0.1231], ["C", 0.1667, 0.1667, 0.1231], ["C", 0.3333, 0.5, 0.1231], ["C", 0.5, 0.8333, 0.1231], ["C", 0.5, 0.3333, 0.1231], ["C", 0.6667, 0.6667, 0.1231], ["C", 0.8333, 0.0, 0.1231], ["C", 0.6667, 0.1667, 0.1231], ["C", 0.8333, 0.5, 0.1231], ["C", 0.0, 0.8333, 0.1231], ["C", 0.0, 0.3333, 0.1231], ["Si", 0.1667, 0.6667, 0.1641], ["Si", 0.3333, 0.0, 0.1641], ["Si", 0.1667, 0.1667, 0.1641], ["Si", 0.3333, 0.5, 0.1641], ["Si", 0.5, 0.8333, 0.1641], ["Si", 0.5, 0.3333, 0.1641], ["Si", 0.6667, 0.6667, 0.1641], ["Si", 0.8333, 0.0, 0.1641], ["Si", 0.6667, 0.1667, 0.1641], ["Si", 0.8333, 0.5, 0.1641], ["Si", 0.0, 0.8333, 0.1641], ["Si", 0.0, 0.3333, 0.1641], ["C", 1.0, 0.5, 0.1776], ["C", 0.1667, 0.8333, 0.1776], ["C", 0.0, 0.0, 0.1776], ["C", 0.1667, 0.3333, 0.1776], ["C", 0.3333, 0.6667, 0.1776], ["C", 0.3333, 0.1667, 0.1776], ["C", 0.5, 0.5, 0.1776], ["C", 0.6667, 0.8333, 0.1776], ["C", 0.5, 1.0, 0.1776], ["C", 0.6667, 0.3333, 0.1776], ["C", 0.8333, 0.6667, 0.1776], ["C", 0.8333, 0.1667, 0.1776], ["Si", 1.0, 0.5, 0.2187], ["Si", 0.1667, 0.8333, 0.2187], ["Si", 0.0, 0.0, 0.2187], ["Si", 0.1667, 0.3333, 0.2187], ["Si", 0.3333, 0.6667, 0.2187], ["Si", 0.3333, 0.1667, 0.2187], ["Si", 0.5, 0.5, 0.2187], ["Si", 0.6667, 0.8333, 0.2187], ["Si", 0.5, 1.0, 0.2187], ["Si", 0.6667, 0.3333, 0.2187], ["Si", 0.8333, 0.6667, 0.2187], ["Si", 0.8333, 0.1667, 0.2187], ["C", 0.1667, 0.6667, 0.2324], ["C", 0.3333, 0.0, 0.2324], ["C", 0.1667, 0.1667, 0.2324], ["C", 0.3333, 0.5, 0.2324], ["C", 0.5, 0.8333, 0.2324], ["C", 0.5, 0.3333, 0.2324], ["C", 0.6667, 0.6667, 0.2324], ["C", 0.8333, 0.0, 0.2324], ["C", 0.6667, 0.1667, 0.2324], ["C", 0.8333, 0.5, 0.2324], ["C", 0.0, 0.8333, 0.2324], ["C", 0.0, 0.3333, 0.2324], ["H", 0.1667, 0.6667, 0.2557], ["H", 0.3333, 0.0, 0.2557], ["H", 0.1667, 0.1667, 0.2557], ["H", 0.3333, 0.5, 0.2557], ["H", 0.5, 0.8333, 0.2557], ["H", 0.5, 0.3333, 0.2557], ["H", 0.6667, 0.6667, 0.2557], ["H", 0.8333, 0.0, 0.2557], ["H", 0.6667, 0.1667, 0.2557], ["H", 0.8333, 0.5, 0.2557], ["H", 0.0, 0.8333, 0.2557], ["H", 0.0, 0.3333, 0.2557], ["Si", 0.1905, 0.707, 0.6985], ["O", 0.4551, 0.8135, 0.7965], ["Mg", 0.3052, 0.3077, 0.6583], ["O", 0.3487, 0.6829, 0.964], ["N", 0.2921, 0.0513, 0.8147], ["O", 0.0207, 0.5085, 0.6292], ["O", 0.6294, 0.6814, 0.7153], ["O", 0.9993, 0.6136, 0.8493], ["O", 0.5012, 0.9818, 0.7361], ["Mg", 0.7458, 0.0023, 0.934], ["O", 0.6441, 0.9247, 0.6952], ["O", 0.7843, 0.3446, 0.6888], ["O", 0.7694, 0.8565, 0.8147], ["Mg", 0.1836, 0.1672, 0.9482], ["O", 0.7405, 0.5651, 0.6731], ["O", 0.8374, 0.409, 0.8055], ["Mg", 0.8906, 0.9822, 0.8858], ["Si", 0.7459, 0.4653, 0.6989], ["Mg", 0.4709, 0.9937, 0.8219], ["O", 0.3406, 0.1598, 0.9669], ["O", 0.1887, 0.6993, 0.7348], ["Mg", 0.0809, 0.8278, 0.8788], ["O", 0.9411, 0.2257, 0.7987], ["O", 0.6385, 0.6642, 0.8536], ["O", 0.1784, 0.6984, 0.8904], ["O", 0.3158, 0.6503, 0.6322], ["Si", 0.7211, 0.8597, 0.7173], ["O", 0.4921, 0.4875, 0.9625], ["O", 0.2285, 0.0423, 0.8749], ["Mg", 0.1465, 0.8889, 0.7804], ["O", 0.8425, 0.6989, 0.9638], ["O", 0.0188, 0.8008, 0.919], ["O", 0.3388, 0.2821, 0.8555], ["Si", 0.4836, 0.8398, 0.9531], ["Mg", 0.9666, 0.3604, 0.7031], ["O", 0.181, 0.2255, 0.7911], ["O", 0.4885, 0.9815, 0.9672], ["Mg", 0.1415, 0.3758, 0.8165], ["O", 0.8195, 0.1734, 0.6312], ["O", 0.2882, 0.0918, 0.7591], ["Mg", 0.9704, 0.0712, 0.774], ["O", 0.1735, 0.3731, 0.6342], ["Si", 0.8054, 0.2355, 0.8123], ["O", 0.3686, 0.5769, 0.8282], ["Mg", 0.3954, 0.7544, 0.8879], ["Si", 0.3817, 0.6359, 0.7951], ["O", 0.8306, 0.6629, 0.6265], ["O", 0.8299, 0.1696, 0.9618], ["O", 0.7339, 0.9075, 0.7512], ["N", 0.0478, 0.6574, 0.7858], ["Si", 0.7958, 0.7558, 0.8386], ["Mg", 0.7681, 0.7522, 0.7777], ["Mg", 0.635, 0.0823, 0.8726], ["Mg", 0.1961, 0.3531, 0.755], ["Mg", 0.3503, 0.1912, 0.7216], ["O", 0.6352, 0.845, 0.9654], ["Mg", 0.4914, 0.3149, 0.9443], ["O", 0.0128, 0.9857, 0.9637], ["O", 0.688, 0.5392, 0.7666], ["O", 0.8365, 0.6581, 0.8169], ["Mg", 0.679, 0.2065, 0.6549], ["O", 0.3754, 0.5701, 0.8964], ["N", 0.4022, 0.4169, 0.7414], ["Mg", 0.9713, 0.7898, 0.7234], ["O", 0.499, 0.1392, 0.8548], ["O", 0.1052, 0.7981, 0.692], ["O", 0.3409, 0.1751, 0.6324], ["Mg", 0.8342, 0.4831, 0.7611], ["O", 0.1813, 0.8647, 0.6321], ["N", 0.2244, 0.5285, 0.7783], ["O", 0.9472, 0.1747, 0.6848], ["O", 0.5115, 0.0905, 0.6835], ["Mg", 0.3641, 0.0128, 0.6516], ["Mg", 0.4371, 0.5089, 0.8629], ["Mg", 0.0999, 0.6845, 0.9364], ["O", 0.1751, 0.8291, 0.9656], ["O", 0.9723, 0.8777, 0.763], ["Mg", 0.5706, 0.7865, 0.8327], ["O", 0.855, 0.5753, 0.7227], ["Si", 0.6865, 0.5243, 0.6403], ["O", 0.9243, 0.8508, 0.8609], ["O", 0.1764, 0.3366, 0.963], ["O", 0.3625, 0.8138, 0.6888], ["Si", 0.0359, 0.1145, 0.7034], ["O", 0.9849, 0.9943, 0.6331], ["N", 0.1368, 0.5418, 0.6825], ["O", 0.6522, 0.1161, 0.7975], ["O", 0.0476, 0.1784, 0.7362], ["O", 0.0054, 0.5123, 0.9626], ["N", 0.3229, 0.2771, 0.9158], ["Si", 0.5017, 0.5059, 0.7117], ["Si", 0.1568, 0.5181, 0.6473], ["Si", 0.234, 0.2017, 0.8862], ["O", 0.6746, 0.3356, 0.9614], ["Si", 0.3483, 0.1299, 0.8482], ["O", 0.7976, 0.215, 0.8468], ["Mg", 0.8313, 0.022, 0.6528], ["O", 0.4107, 0.4974, 0.6833], ["O", 0.6625, 0.8363, 0.6331], ["Mg", 0.3401, 0.4713, 0.9334], ["Si", 0.9388, 0.583, 0.8154], ["O", 0.0971, 0.4376, 0.8547], ["O", 0.6811, 0.3686, 0.6298], ["Si", 0.0632, 0.5431, 0.8744], ["O", 0.5064, 0.8907, 0.8557], ["Mg", 0.9477, 0.264, 0.8774], ["Mg", 0.5965, 0.9627, 0.7684], ["Si", 0.9252, 0.836, 0.9416], ["Si", 0.5044, 0.9588, 0.7025], ["O", 0.7914, 0.0956, 0.8969], ["Mg", 0.4958, 0.6636, 0.6535], ["O", 0.8315, 0.8847, 0.9225], ["O", 0.0702, 0.1699, 0.8816], ["Si", 0.1153, 0.58, 0.7615], ["O", 0.5205, 0.62, 0.7828], ["O", 0.9537, 0.4376, 0.9], ["O", 0.9855, 0.4327, 0.7459], ["O", 0.5716, 0.3924, 0.7084], ["N", 0.1872, 0.1256, 0.6892], ["O", 0.459, 0.334, 0.7932], ["Mg", 0.0751, 0.9186, 0.6609], ["O", 0.5227, 0.0318, 0.6295], ["Mg", 0.8564, 0.3487, 0.9411], ["Si", 0.3071, 0.178, 0.7895], ["Si", 0.5171, 0.4707, 0.7708], ["O", 0.8911, 0.9202, 0.7041], ["O", 0.5144, 0.8762, 0.9197], ["N", 0.5255, 0.5089, 0.6316]]}, "structure_after_r2scan": {"lattice_angstrom": [[9.228, 5.328, 0.0], [-9.228, 5.328, 0.0], [0.0, 0.0, 46.044]], "sites_fractional": [["Si", 0.0009, 0.5013, 0.5936], ["Si", 0.17, 0.8379, 0.5956], ["Si", 0.9964, 0.9964, 0.5972], ["Si", 0.1649, 0.3358, 0.5961], ["Si", 0.33, 0.6648, 0.5956], ["Si", 0.3341, 0.1693, 0.5968], ["Si", 0.5066, 0.5026, 0.5955], ["Si", 0.6646, 0.8327, 0.5975], ["Si", 0.4999, 0.0051, 0.5958], ["Si", 0.6674, 0.3359, 0.5932], ["Si", 0.8374, 0.6717, 0.5915], ["Si", 0.8294, 0.1669, 0.5963], ["C", 0.1677, 0.6693, 0.5816], ["C", 0.3338, 0.0035, 0.5816], ["C", 0.1645, 0.1677, 0.5839], ["C", 0.3348, 0.5002, 0.5826], ["C", 0.4977, 0.8335, 0.5835], ["C", 0.4996, 0.3336, 0.5813], ["C", 0.6684, 0.671, 0.5807], ["C", 0.8316, 0.0002, 0.583], ["C", 0.6671, 0.1693, 0.5813], ["C", 0.835, 0.5015, 0.5803], ["C", 0.0039, 0.8372, 0.5811], ["C", 0.9986, 0.3325, 0.5818], ["Si", 0.1674, 0.6677, 0.5405], ["Si", 0.3334, 0.0008, 0.5408], ["Si", 0.1659, 0.1668, 0.5415], ["Si", 0.3338, 0.4998, 0.5409], ["Si", 0.4993, 0.833, 0.5413], ["Si", 0.4994, 0.3328, 0.5405], ["Si", 0.6666, 0.668, 0.5403], ["Si", 0.8329, 0.9996, 0.5414], ["Si", 0.6666, 0.167, 0.5404], ["Si", 0.8337, 0.4997, 0.5397], ["Si", 0.0011, 0.8348, 0.5403], ["Si", 0.9996, 0.3323, 0.5406], ["C", 0.1667, 0.5, 0.5269], ["C", 0.3333, 0.8333, 0.5269], ["C", 0.1667, 1.0, 0.5269], ["C", 0.3333, 0.3333, 0.5269], ["C", 0.5, 0.6667, 0.5269], ["C", 0.5, 0.1667, 0.5269], ["C", 0.6667, 0.5, 0.5269], ["C", 0.8333, 0.8333, 0.5269], ["C", 0.6667, 1.0, 0.5269], ["C", 0.8333, 0.3333, 0.5269], ["C", 0.0, 0.6667, 0.5269], ["C", 0.0, 0.1667, 0.5269], ["Si", 0.1667, 0.5, 0.4858], ["Si", 0.3333, 0.8333, 0.4858], ["Si", 0.1667, 1.0, 0.4858], ["Si", 0.3333, 0.3333, 0.4858], ["Si", 0.5, 0.6667, 0.4858], ["Si", 0.5, 0.1667, 0.4858], ["Si", 0.6667, 0.5, 0.4858], ["Si", 0.8333, 0.8333, 0.4858], ["Si", 0.6667, 1.0, 0.4858], ["Si", 0.8333, 0.3333, 0.4858], ["Si", 0.0, 0.6667, 0.4858], ["Si", 0.0, 0.1667, 0.4858], ["C", 0.1667, 0.6667, 0.4721], ["C", 0.3333, 0.0, 0.4721], ["C", 0.1667, 0.1667, 0.4721], ["C", 0.3333, 0.5, 0.4721], ["C", 0.5, 0.8333, 0.4721], ["C", 0.5, 0.3333, 0.4721], ["C", 0.6667, 0.6667, 0.4721], ["C", 0.8333, 0.0, 0.4721], ["C", 0.6667, 0.1667, 0.4721], ["C", 0.8333, 0.5, 0.4721], ["C", 0.0, 0.8333, 0.4721], ["C", 0.0, 0.3333, 0.4721], ["Si", 0.1667, 0.6667, 0.4311], ["Si", 0.3333, 0.0, 0.4311], ["Si", 0.1667, 0.1667, 0.4311], ["Si", 0.3333, 0.5, 0.4311], ["Si", 0.5, 0.8333, 0.4311], ["Si", 0.5, 0.3333, 0.4311], ["Si", 0.6667, 0.6667, 0.4311], ["Si", 0.8333, 0.0, 0.4311], ["Si", 0.6667, 0.1667, 0.4311], ["Si", 0.8333, 0.5, 0.4311], ["Si", 0.0, 0.8333, 0.4311], ["Si", 0.0, 0.3333, 0.4311], ["C", 1.0, 0.5, 0.4176], ["C", 0.1667, 0.8333, 0.4176], ["C", 0.0, 0.0, 0.4176], ["C", 0.1667, 0.3333, 0.4176], ["C", 0.3333, 0.6667, 0.4176], ["C", 0.3333, 0.1667, 0.4176], ["C", 0.5, 0.5, 0.4176], ["C", 0.6667, 0.8333, 0.4176], ["C", 0.5, 1.0, 0.4176], ["C", 0.6667, 0.3333, 0.4176], ["C", 0.8333, 0.6667, 0.4176], ["C", 0.8333, 0.1667, 0.4176], ["Si", 1.0, 0.5, 0.3764], ["Si", 0.1667, 0.8333, 0.3764], ["Si", 0.0, 0.0, 0.3764], ["Si", 0.1667, 0.3333, 0.3764], ["Si", 0.3333, 0.6667, 0.3764], ["Si", 0.3333, 0.1667, 0.3764], ["Si", 0.5, 0.5, 0.3764], ["Si", 0.6667, 0.8333, 0.3764], ["Si", 0.5, 1.0, 0.3764], ["Si", 0.6667, 0.3333, 0.3764], ["Si", 0.8333, 0.6667, 0.3764], ["Si", 0.8333, 0.1667, 0.3764], ["C", 0.1667, 0.6667, 0.3627], ["C", 0.3333, 0.0, 0.3627], ["C", 0.1667, 0.1667, 0.3627], ["C", 0.3333, 0.5, 0.3627], ["C", 0.5, 0.8333, 0.3627], ["C", 0.5, 0.3333, 0.3627], ["C", 0.6667, 0.6667, 0.3627], ["C", 0.8333, 0.0, 0.3627], ["C", 0.6667, 0.1667, 0.3627], ["C", 0.8333, 0.5, 0.3627], ["C", 0.0, 0.8333, 0.3627], ["C", 0.0, 0.3333, 0.3627], ["H", 0.1667, 0.6667, 0.3395], ["H", 0.3333, 0.0, 0.3395], ["H", 0.1667, 0.1667, 0.3395], ["H", 0.3333, 0.5, 0.3395], ["H", 0.5, 0.8333, 0.3395], ["H", 0.5, 0.3333, 0.3395], ["H", 0.6667, 0.6667, 0.3395], ["H", 0.8333, 0.0, 0.3395], ["H", 0.6667, 0.1667, 0.3395], ["H", 0.8333, 0.5, 0.3395], ["H", 0.0, 0.8333, 0.3395], ["H", 0.0, 0.3333, 0.3395], ["Si", 0.0017, 0.5016, 0.9987], ["Si", 0.1687, 0.8323, 0.0005], ["Si", 0.0003, 0.9923, 0.0007], ["Si", 0.1658, 0.3318, 0.9982], ["Si", 0.331, 0.6653, 0.0011], ["Si", 0.3356, 0.1625, 0.0019], ["Si", 0.4969, 0.4946, 0.9976], ["Si", 0.6592, 0.8313, 0.0005], ["Si", 0.4973, 0.9995, 0.0022], ["Si", 0.6679, 0.3321, 0.998], ["Si", 0.8337, 0.6673, 0.0003], ["Si", 0.8336, 0.1663, 0.9982], ["C", 0.166, 0.6641, 0.014], ["C", 0.3327, 0.9975, 0.0155], ["C", 0.1647, 0.1638, 0.013], ["C", 0.3325, 0.4983, 0.0124], ["C", 0.4969, 0.8313, 0.0151], ["C", 0.5026, 0.3334, 0.0133], ["C", 0.6634, 0.6649, 0.012], ["C", 0.8325, 0.9972, 0.0118], ["C", 0.6678, 0.1664, 0.013], ["C", 0.8332, 0.4995, 0.0124], ["C", 0.9999, 0.8302, 0.0146], ["C", 0.9995, 0.3326, 0.0123], ["Si", 0.1663, 0.6658, 0.0547], ["Si", 0.3331, 0.9993, 0.0554], ["Si", 0.1659, 0.1661, 0.0544], ["Si", 0.333, 0.4994, 0.0541], ["Si", 0.4991, 0.8325, 0.0554], ["Si", 0.5013, 0.3339, 0.0543], ["Si", 0.6654, 0.6659, 0.054], ["Si", 0.8332, 0.9996, 0.0542], ["Si", 0.6671, 0.1674, 0.0543], ["Si", 0.8331, 0.4996, 0.054], ["Si", 0.0002, 0.8328, 0.055], ["Si", 1.0, 0.3334, 0.0539], ["C", 0.1667, 0.5, 0.0682], ["C", 0.3333, 0.8333, 0.0682], ["C", 0.1667, 1.0, 0.0682], ["C", 0.3333, 0.3333, 0.0682], ["C", 0.5, 0.6667, 0.0682], ["C", 0.5, 0.1667, 0.0682], ["C", 0.6667, 0.5, 0.0682], ["C", 0.8333, 0.8333, 0.0682], ["C", 0.6667, 1.0, 0.0682], ["C", 0.8333, 0.3333, 0.0682], ["C", 0.0, 0.6667, 0.0682], ["C", 0.0, 0.1667, 0.0682], ["Si", 0.1667, 0.5, 0.1094], ["Si", 0.3333, 0.8333, 0.1094], ["Si", 0.1667, 1.0, 0.1094], ["Si", 0.3333, 0.3333, 0.1094], ["Si", 0.5, 0.6667, 0.1094], ["Si", 0.5, 0.1667, 0.1094], ["Si", 0.6667, 0.5, 0.1094], ["Si", 0.8333, 0.8333, 0.1094], ["Si", 0.6667, 1.0, 0.1094], ["Si", 0.8333, 0.3333, 0.1094], ["Si", 0.0, 0.6667, 0.1094], ["Si", 0.0, 0.1667, 0.1094], ["C", 0.1667, 0.6667, 0.1231], ["C", 0.3333, 0.0, 0.1231], ["C", 0.1667, 0.1667, 0.1231], ["C", 0.3333, 0.5, 0.1231], ["C", 0.5, 0.8333, 0.1231], ["C", 0.5, 0.3333, 0.1231], ["C", 0.6667, 0.6667, 0.1231], ["C", 0.8333, 0.0, 0.1231], ["C", 0.6667, 0.1667, 0.1231], ["C", 0.8333, 0.5, 0.1231], ["C", 0.0, 0.8333, 0.1231], ["C", 0.0, 0.3333, 0.1231], ["Si", 0.1667, 0.6667, 0.1641], ["Si", 0.3333, 0.0, 0.1641], ["Si", 0.1667, 0.1667, 0.1641], ["Si", 0.3333, 0.5, 0.1641], ["Si", 0.5, 0.8333, 0.1641], ["Si", 0.5, 0.3333, 0.1641], ["Si", 0.6667, 0.6667, 0.1641], ["Si", 0.8333, 0.0, 0.1641], ["Si", 0.6667, 0.1667, 0.1641], ["Si", 0.8333, 0.5, 0.1641], ["Si", 0.0, 0.8333, 0.1641], ["Si", 0.0, 0.3333, 0.1641], ["C", 1.0, 0.5, 0.1776], ["C", 0.1667, 0.8333, 0.1776], ["C", 0.0, 0.0, 0.1776], ["C", 0.1667, 0.3333, 0.1776], ["C", 0.3333, 0.6667, 0.1776], ["C", 0.3333, 0.1667, 0.1776], ["C", 0.5, 0.5, 0.1776], ["C", 0.6667, 0.8333, 0.1776], ["C", 0.5, 1.0, 0.1776], ["C", 0.6667, 0.3333, 0.1776], ["C", 0.8333, 0.6667, 0.1776], ["C", 0.8333, 0.1667, 0.1776], ["Si", 1.0, 0.5, 0.2187], ["Si", 0.1667, 0.8333, 0.2187], ["Si", 0.0, 0.0, 0.2187], ["Si", 0.1667, 0.3333, 0.2187], ["Si", 0.3333, 0.6667, 0.2187], ["Si", 0.3333, 0.1667, 0.2187], ["Si", 0.5, 0.5, 0.2187], ["Si", 0.6667, 0.8333, 0.2187], ["Si", 0.5, 1.0, 0.2187], ["Si", 0.6667, 0.3333, 0.2187], ["Si", 0.8333, 0.6667, 0.2187], ["Si", 0.8333, 0.1667, 0.2187], ["C", 0.1667, 0.6667, 0.2324], ["C", 0.3333, 0.0, 0.2324], ["C", 0.1667, 0.1667, 0.2324], ["C", 0.3333, 0.5, 0.2324], ["C", 0.5, 0.8333, 0.2324], ["C", 0.5, 0.3333, 0.2324], ["C", 0.6667, 0.6667, 0.2324], ["C", 0.8333, 0.0, 0.2324], ["C", 0.6667, 0.1667, 0.2324], ["C", 0.8333, 0.5, 0.2324], ["C", 0.0, 0.8333, 0.2324], ["C", 0.0, 0.3333, 0.2324], ["H", 0.1667, 0.6667, 0.2557], ["H", 0.3333, 0.0, 0.2557], ["H", 0.1667, 0.1667, 0.2557], ["H", 0.3333, 0.5, 0.2557], ["H", 0.5, 0.8333, 0.2557], ["H", 0.5, 0.3333, 0.2557], ["H", 0.6667, 0.6667, 0.2557], ["H", 0.8333, 0.0, 0.2557], ["H", 0.6667, 0.1667, 0.2557], ["H", 0.8333, 0.5, 0.2557], ["H", 0.0, 0.8333, 0.2557], ["H", 0.0, 0.3333, 0.2557], ["Si", 0.174, 0.6697, 0.6991], ["O", 0.4386, 0.7645, 0.7964], ["Mg", 0.2632, 0.2654, 0.6607], ["O", 0.3435, 0.6853, 0.9639], ["N", 0.2772, 0.0062, 0.8157], ["O", 0.0175, 0.5019, 0.6291], ["O", 0.6076, 0.6433, 0.7136], ["O", 0.9819, 0.5686, 0.8496], ["O", 0.4866, 0.9495, 0.7376], ["Mg", 0.7774, 0.9967, 0.9377], ["O", 0.6276, 0.8936, 0.6965], ["O", 0.7709, 0.3132, 0.6883], ["O", 0.7503, 0.8074, 0.8146], ["Mg", 0.1802, 0.1548, 0.9483], ["O", 0.7562, 0.5541, 0.6732], ["O", 0.8181, 0.3594, 0.8068], ["Mg", 0.8715, 0.939, 0.8852], ["Si", 0.7389, 0.439, 0.6983], ["Mg", 0.4594, 0.9549, 0.8229], ["O", 0.3394, 0.1556, 0.9672], ["O", 0.1664, 0.6582, 0.7354], ["Mg", 0.0649, 0.7882, 0.879], ["O", 0.9259, 0.1798, 0.8004], ["O", 0.6207, 0.618, 0.8541], ["O", 0.1604, 0.6579, 0.8906], ["O", 0.3086, 0.6353, 0.6327], ["Si", 0.7028, 0.8213, 0.7171], ["O", 0.4874, 0.4786, 0.9623], ["O", 0.2147, 0.0043, 0.8762], ["Mg", 0.1284, 0.8377, 0.7802], ["O", 0.8417, 0.6854, 0.9648], ["O", 0.0186, 0.7766, 0.9197], ["O", 0.3215, 0.24, 0.8551], ["Si", 0.4793, 0.8401, 0.9516], ["Mg", 0.9524, 0.3242, 0.7022], ["O", 0.1641, 0.1769, 0.7913], ["O", 0.4899, 0.9823, 0.9667], ["Mg", 0.127, 0.3306, 0.8171], ["O", 0.8126, 0.1609, 0.6316], ["O", 0.268, 0.0399, 0.7595], ["Mg", 0.9522, 0.0237, 0.7751], ["O", 0.1627, 0.3563, 0.6336], ["Si", 0.7884, 0.1876, 0.8136], ["O", 0.3492, 0.5275, 0.8277], ["Mg", 0.3762, 0.7207, 0.8874], ["Si", 0.3645, 0.587, 0.7946], ["O", 0.8389, 0.6608, 0.6274], ["O", 0.8338, 0.1673, 0.9624], ["O", 0.7137, 0.8601, 0.7514], ["N", 0.0281, 0.6061, 0.7863], ["Si", 0.777, 0.7078, 0.8386], ["Mg", 0.7486, 0.7027, 0.7777], ["Mg", 0.6129, 0.0324, 0.8758], ["Mg", 0.1812, 0.3022, 0.7548], ["Mg", 0.3385, 0.1406, 0.7215], ["O", 0.63, 0.842, 0.9642], ["Mg", 0.4892, 0.3058, 0.9442], ["O", 0.006, 0.9753, 0.9634], ["O", 0.6708, 0.4897, 0.7663], ["O", 0.817, 0.6086, 0.8173], ["Mg", 0.661, 0.1826, 0.6546], ["O", 0.3657, 0.5434, 0.8962], ["N", 0.3886, 0.3687, 0.7401], ["Mg", 0.9586, 0.7542, 0.7236], ["O", 0.483, 0.097, 0.8564], ["O", 0.0855, 0.7557, 0.6911], ["O", 0.3326, 0.1715, 0.6323], ["Mg", 0.818, 0.4365, 0.761], ["O", 0.174, 0.8475, 0.631], ["N", 0.2082, 0.481, 0.7773], ["O", 0.9414, 0.1413, 0.6851], ["O", 0.4846, 0.056, 0.686], ["Mg", 0.3368, 0.007, 0.6533], ["Mg", 0.4186, 0.4667, 0.8638], ["Mg", 0.1176, 0.6802, 0.9383], ["O", 0.1691, 0.8293, 0.9661], ["O", 0.9539, 0.83, 0.7638], ["Mg", 0.5515, 0.7394, 0.8326], ["O", 0.8432, 0.5392, 0.7236], ["Si", 0.6907, 0.5175, 0.6409], ["O", 0.9059, 0.8054, 0.8609], ["O", 0.1727, 0.3257, 0.9628], ["O", 0.3482, 0.7743, 0.6914], ["Si", 0.0222, 0.0719, 0.7041], ["O", 0.9795, 0.9734, 0.6326], ["N", 0.1228, 0.5082, 0.6825], ["O", 0.637, 0.0695, 0.7982], ["O", 0.0247, 0.1278, 0.7373], ["O", 0.0057, 0.5062, 0.963], ["N", 0.3164, 0.2563, 0.9147], ["Si", 0.4811, 0.4654, 0.7102], ["Si", 0.1485, 0.5, 0.647], ["Si", 0.2211, 0.1651, 0.8864], ["O", 0.6725, 0.3305, 0.9619], ["Si", 0.3331, 0.088, 0.8489], ["O", 0.7767, 0.1638, 0.848], ["Mg", 0.8316, 0.0089, 0.6515], ["O", 0.3867, 0.4599, 0.6826], ["O", 0.6574, 0.8285, 0.6334], ["Mg", 0.333, 0.4518, 0.9331], ["Si", 0.9195, 0.5337, 0.8159], ["O", 0.0821, 0.3947, 0.8558], ["O", 0.6811, 0.3614, 0.63], ["Si", 0.0464, 0.501, 0.8749], ["O", 0.4916, 0.8481, 0.8552], ["Mg", 0.9291, 0.2217, 0.8782], ["Mg", 0.5788, 0.9169, 0.769], ["Si", 0.9292, 0.8172, 0.9423], ["Si", 0.4861, 0.9248, 0.7039], ["O", 0.7775, 0.0539, 0.8984], ["Mg", 0.4876, 0.6476, 0.6548], ["O", 0.8291, 0.8565, 0.9231], ["O", 0.0548, 0.1279, 0.8829], ["Si", 0.0971, 0.5327, 0.7615], ["O", 0.502, 0.5688, 0.7823], ["O", 0.9345, 0.3957, 0.9001], ["O", 0.9674, 0.3872, 0.7454], ["O", 0.5632, 0.3668, 0.7043], ["N", 0.1779, 0.091, 0.6909], ["O", 0.4411, 0.2837, 0.7921], ["Mg", 0.0113, 0.8185, 0.6549], ["O", 0.5032, 0.0264, 0.6305], ["Mg", 0.8528, 0.3423, 0.9417], ["Si", 0.2886, 0.1278, 0.7897], ["Si", 0.4999, 0.4208, 0.7699], ["O", 0.8725, 0.8801, 0.7042], ["O", 0.4807, 0.8598, 0.9177], ["N", 0.5371, 0.5122, 0.632]]}, "definitions": "The barrier for holes is the channel's valence edge less the insulator's, and that for electrons is the insulator's conduction edge less the channel's. By our own rule, the glass's valence edge passes over one filled level for every 20 anions, which in oxides usually puts it 0.2 to 0.7 eV under the highest, and with nitrogen can put it further. Its conduction edge passes over up to as many empty levels that are spread over fewer than ten atoms.", "run_times": ["r²SCAN and HSE06 on the channel's crystal (8 atoms): 8 s on 16 vCPUs (Intel Xeon).", "melt, quench and vibrations of the glass with PET-MAD, 6 runs (128 atoms): 2,172 to 3,231 s each on 4 vCPUs (AMD EPYC).", "r²SCAN relaxation of the glass in the DFT code, 6 runs (128 atoms): 153 to 487 s each on 16 vCPUs (AMD EPYC, Intel Xeon).", "levels of the glass in the DFT code, once with HSE06 and twice with dielectric-dependent PBE0, 6 runs (128 atoms): 272 to 556 s each on 16 vCPUs (AMD EPYC).", "melt and quench of the insulator on the channel with PET-MAD, 10 runs (296 atoms): 1,374 to 2,069 s each on 16 vCPUs (AMD EPYC).", "r²SCAN relaxation of the stack in the DFT code, 10 runs (392 atoms): 215 to 770 s each on 16 vCPUs (AMD EPYC, Intel Xeon)."]}